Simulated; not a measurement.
{"formula": "C5H4O2N2", "space_group": "P2_1", "property": "spin–orbit splittings at the band edges", "method": {"name": "r²SCAN with spin–orbit coupling", "program": "dft", "known_error": "In our tests on 11 semiconductors with no atom heavier than tellurium, r²SCAN's split-off energies were typically 5% under the measured ones (in Carrier and Wei, arXiv:cond-mat/0403409), while its gaps are usually too narrow, and its spin splittings have had only one test against measurement (Sakano et al., arXiv:1205.3005)."}, "notes": ["The bands, and so the gap, were made self-consistent with spin–orbit coupling, with no atom moved.", "Coordinates of k are in the reciprocal axes of the conventional cell.", "The remaining notes are on the crystal's structure and ground state.", "In a crystal of molecules, the gap in r²SCAN+rVV10 was typically 35 to 45% narrower than by G₀W₀ in our tests."], "structure": {"cell": {"a": 3.537, "b": 11.146, "c": 6.169, "beta": 94.07}, "sites": [["C", "2a", 0.0761, 0, 0.0327], ["C", "2a", 0.1537, 0.1147, 0.9566], ["C", "2a", 0.2779, 0.9178, 0.7247], ["C", "2a", 0.3534, 0.0314, 0.6458], ["C", "2a", 0.3574, 0.8073, 0.5971], ["H", "2a", 0.0404, 0.4881, 0.8106], ["H", "2a", 0.0973, 0.1943, 0.0496], ["H", "2a", 0.404, 0.252, 0.6581], ["H", "2a", 0.468, 0.0458, 0.4898], ["O", "2a", 0.271, 0.7074, 0.6561], ["O", "2a", 0.4699, 0.3314, 0.5802], ["N", "2a", 0.1368, 0.9019, 0.9181], ["N", "2a", 0.2916, 0.1292, 0.7628]], "relaxed_in": "r²SCAN+rVV10", "starting_structure": "a measured one from the Crystallography Open Database"}, "values": {"r²SCAN_gap_without_the_coupling_eV": 3.1, "r²SCAN_gap_with_the_coupling_eV": 3.1, "valence_top_at": "Γ", "conduction_bottom_at": "near k = (0.08, 0, −0.19)", "valence_spin_splitting_meV": 0, "valence_spin_splitting_coefficient_α_eV_Å": "under 0.05", "conduction_spin_splitting_meV": 0}, "ground_state": {"method": "r²SCAN+rVV10", "program": "dft", "energy_above_hull_meV_per_atom": 244, "magnetic_order": "none"}, "notes_on_the_results": {"notes": ["Without the coupling, neither edge is a threefold level that lies clear of the other bands, so no split-off energy is given.", "Spins at the valence edge: the band's two branches lie within 1 meV of each other. Near Γ they have no splitting that is linear in k, or one with a coefficient under 0.05 eV Å. The fit gives about 0.005, which is too small to be resolved here.", "Spins at the conduction edge: the band's two branches lie within 1 meV of each other. The edge is a valley away from the k-points at which time reversal makes them meet, so it has no linear coefficient.", "The remaining notes are on the crystal's structure and ground state.", "Its volume ends 8% smaller than in the measured structure from which it began. The calculation leaves out thermal and zero-point expansion.", "Another structure of this formula, a measured one (COD 2237770) in space group P2_1/m, made of separate C₅H₄O₂N₂ molecules whose atoms are bonded differently, lies 15 meV per atom below the crystal."]}, "run_times": {"this_property": ["r²SCAN single point (26 atoms, 48 k-points): 9 s on 4 vCPUs (AMD EPYC).", "r²SCAN single point (26 atoms, 160 k-points): 12 s on 16 vCPUs (Intel Xeon).", "r²SCAN single point with band energies, 2 runs (26 atoms, 48 k-points): 10 s (bands at 41 k-points) and 13 s (bands at 101 k-points) on 16 vCPUs (Intel Xeon).", "r²SCAN single point with band energies (26 atoms, 48 k-points, bands at 10 k-points): 8 s on 4 vCPUs (AMD EPYC).", "r²SCAN+SOC single point with band energies (26 atoms, 48 k-points, with a search for the band edges over many further k-points): 41 s on 16 vCPUs (Intel Xeon).", "Together these used 21 vCPU-minutes."]}}